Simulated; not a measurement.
{"formula": "CaLaON", "space_group": "R3m", "property": "effective masses", "method": {"name": "r²SCAN without spin–orbit coupling or phonons, as the bare bands' conductivity masses, averaged over each edge's carriers at 300 K", "program": "The DFT code and BoltzTraP2 26.3.1", "known_error": "We have no test on bands as narrow as its holes', whose masses depend strongly on the functional, and whose real carriers often hop as small polarons, while in our tests the electrons' masses of 12 semiconductors were 8% off HSE06's."}, "notes": ["A carrier's mass is the harmonic mean over directions.", "The distance to the next band is the least at one k-point, among the states within 0.1 eV of the edge.", "Coordinates of k are in the reciprocal axes of the conventional cell.", "The remaining notes are on the crystal's structure and ground state.", "The gap in r²SCAN is typically 20 to 30% too narrow, by our tests."], "structure": {"cell": {"a": 3.627, "c": 17.436}, "sites": [["Ca", "3a", 0, 0, 0], ["La", "3a", 0, 0, 0.4957], ["O", "3a", 0, 0, 0.2551], ["N", "3a", 0, 0, 0.7559]], "relaxed_in": "r²SCAN", "starting_structure": "a calculated one from the Alexandria database"}, "values": {"electron_mass_mₑ": 0.64, "electron_masses_by_direction_mₑ": {"in the ab plane": 0.7, "along c": 0.55}, "electron_density_of_states_mass_mₑ": 1.5, "effective_density_of_conduction_states_at_300_K_per_cm3": 4.8e+19, "conduction_bottom_at": "zone-boundary point k = (0, 0.5, 1)", "distance_to_the_next_conduction_band_eV": 2.53, "hole_mass_mₑ": 8.4, "hole_masses_by_direction_mₑ": {"in the ab plane": 6.3, "along c": 24}, "hole_density_of_states_mass_mₑ": 23, "effective_density_of_valence_states_at_300_K_per_cm3": 2.7e+21, "valence_top_at": "near k = (0.31, 0.36, 0.61)", "distance_to_the_next_valence_band_eV": 0.0}, "ground_state": {"method": "r²SCAN", "program": "dft", "energy_above_hull_meV_per_atom": 71, "magnetic_order": "none"}, "run_times": {"this_property": ["r²SCAN single point with band energies, 6 runs (4 atoms, 196 k-points): from 5 s (bands at 1 k-point) to 15 s (bands at 320 k-points) on 4 vCPUs (AMD EPYC), summing to 67 s.", "BoltzTraP2, band interpolation and Boltzmann transport (4 atoms, 3 bands, 612 irreducible k-points): 13 s on 4 vCPUs (Intel Xeon).", "Together these used 5.3 vCPU-minutes."]}}